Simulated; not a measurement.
{"formula": "Na2CaGeCl6", "space_group": "R3", "property": "spin–orbit splittings at the band edges", "method": {"name": "r²SCAN with spin–orbit coupling", "program": "dft", "known_error": "In our tests on 11 semiconductors with no atom heavier than tellurium, r²SCAN's split-off energies were typically 5% under the measured ones (in Carrier and Wei, arXiv:cond-mat/0403409), while its gaps are usually too narrow, and its spin splittings have had only one test against measurement (Sakano et al., arXiv:1205.3005)."}, "notes": ["The bands, and so the gap, were made self-consistent with spin–orbit coupling, with no atom moved.", "Coordinates of k are in the reciprocal axes of the conventional cell.", "The remaining notes are on the crystal's structure and ground state.", "The gap of a halide in r²SCAN+rVV10 is typically 25 to 35% too narrow, by our tests."], "structure": {"cell": {"a": 6.878, "c": 18.422}, "sites": [["Na", "3a", 0, 0, 0], ["Na", "3a", 0, 0, 0.4989], ["Ca", "3a", 0, 0, 0.1985], ["Ge", "3a", 0, 0, 0.6968], ["Cl", "9b", 0.0335, 0.3502, 0.7693], ["Cl", "9b", 0.0365, 0.6776, 0.2709]], "relaxed_in": "r²SCAN+rVV10", "starting_structure": "a calculated one from the Alexandria database"}, "values": {"r²SCAN_gap_without_the_coupling_eV": 4.39, "r²SCAN_gap_with_the_coupling_eV": 4.31, "valence_top_at": "zone-boundary point k = (0, 0, 1.5)", "conduction_bottom_at": "near k = (0.36, 0.1, 0.41)", "valence_spin_splitting_meV": 0, "valence_spin_splitting_coefficient_α_eV_Å": "under 0.05", "conduction_spin_splitting_meV": 61, "conduction_spin_splitting_coefficient_α_eV_Å": 0.25}, "ground_state": {"method": "r²SCAN+rVV10", "program": "dft", "energy_above_hull_meV_per_atom": 40, "magnetic_order": "none"}, "notes_on_the_results": {"notes": ["Without the coupling, neither edge is a threefold level that lies clear of the other bands, so no split-off energy is given.", "Spins at the valence edge: the band's two branches lie within 1 meV of each other. Near the zone-boundary point k = (0, 0, 1.5) they have no splitting that is linear in k, or one with a coefficient under 0.05 eV Å. The fit gives about 0.019, which is too small to be resolved here.", "Spins at the conduction edge: the band's two branches lie 61 meV apart. The edge lies 0.134 Å⁻¹ from the zone-boundary point k = (0.5, 0, 0.5), where time reversal makes them meet, and 17 meV lower than the band there. Near that point they part by 2αk, with a linear coefficient α of 0.25 eV Å roughly along [1 0 0], 0.10 roughly along [2 3 −1], and next to nothing at right angles to both. The spins keep mostly to one axis, roughly along [1 −2 1]. Their component along it makes up 97% of their squared length, with each direction of k weighted by its splitting squared. The points that are equivalent to it, or nearly, have other axes, and over them all the share is 44%. Rashba's pattern makes up 37% of the spins' squared length, with the same weights."]}, "run_times": {"this_property": ["r²SCAN single point, 2 runs (10 atoms): 7 s (50 k-points) and 29 s (196 k-points) on 4 vCPUs (Intel Xeon).", "r²SCAN single point with band energies, 3 runs (10 atoms, 50 k-points): from 10 s (bands at 12 k-points) to 23 s (bands at 41 k-points) on 4 vCPUs (Intel Xeon), summing to 53 s.", "r²SCAN+SOC single point with band energies (10 atoms, 50 k-points, with a search for the band edges over many further k-points): 55 s on 16 vCPUs (Intel Xeon).", "Together these used 21 vCPU-minutes."]}}